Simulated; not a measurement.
{"formula": "K2Zr(IO3)6", "space_group": "R-3", "property": "elastic stiffness", "method": {"name": "r²SCAN, from the stresses under strains of about 1% with the atoms relaxed, at 0 K", "program": "dft", "known_error": "In our tests of r²SCAN on semiconductors and insulators without moments, the bulk modulus was typically 6% from the measured one (167 crystals), and the shear modulus 4%, mostly too high (57)."}, "notes": ["The constants are the independent ones, in Voigt's notation, with x along a and y in the plane of a and b.", "The first three moduli are a polycrystal's, as Hill's means of Reuss's and Voigt's bounds, and they give the sound speeds and the Debye temperature. The hydrostatic bulk modulus is a single crystal's, in the limit of zero pressure. The minimum conductivity is Cahill's estimate of what vibrations alone would carry in the same solid fully disordered, at high temperature, and isn't the crystal's.", "An elastically stable crystal can still have unstable vibrations.", "The values leave out spin–orbit coupling.", "The remaining notes are on the crystal's structure and ground state.", "The gap in r²SCAN is typically 20 to 30% too narrow, by our tests."], "structure": {"cell": {"a": 11.453, "c": 11.488}, "sites": [["K", "6c", 0, 0, 0.3277], ["Zr", "3a", 0, 0, 0], ["I", "18f", 0.0094, 0.3936, 0.7814], ["O", "18f", 0.0498, 0.5772, 0.3555], ["O", "18f", 0.0538, 0.1625, 0.1115], ["O", "18f", 0.0738, 0.552, 0.1166]], "relaxed_in": "r²SCAN", "starting_structure": "a calculated one from the Materials Cloud three-dimensional crystals database, as copied in the data set Massive Atomic Diversity"}, "values": {"bulk_modulus_GPa": 27.0, "shear_modulus_GPa": 21.4, "young_modulus_GPa": 50.8, "poisson_ratio": 0.19, "elastically_stable": true, "elastic_constants_GPa": {"C11": 63.1, "C12": 15.7, "C13": 8.7, "C33": 52.8, "C44": 21.0, "C14": -0.4, "C15": 8.5}, "density_g_per_cm3": 4.65, "hydrostatic_bulk_modulus_GPa": 26.8, "bulk_modulus_bounds_GPa": [26.8, 27.2], "shear_modulus_bounds_GPa": [19.9, 22.9], "universal_anisotropy_index": 0.76, "bulk_over_shear_modulus": 1.26, "young_moduli_along_x_y_z_GPa": [52.8, 52.8, 50.9], "linear_compressibilities_along_x_y_z_per_TPa": [11.0, 11.0, 15.3], "longitudinal_sound_speed_km_per_s": 3.46, "transverse_sound_speed_km_per_s": 2.14, "mean_sound_speed_km_per_s": 2.36, "debye_temperature_K": 279, "minimum_lattice_thermal_conductivity_W_per_m_K": 0.68}, "ground_state": {"method": "r²SCAN", "program": "dft", "energy_above_hull_meV_per_atom": 0, "magnetic_order": "none"}, "run_times": {"this_property": ["r²SCAN relaxation in a fixed cell for the elastic constants, 5 runs (27 atoms, 54 k-points): from 10 s (1 step) to 54 s (7 steps) on 16 vCPUs (AMD EPYC), summing to 3.2 min."]}}